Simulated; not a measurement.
{"film": "amorphous HfSiO₄", "guest": "Sc", "charge": "+3", "method": "Plane-wave PAW DFT in our DFT code, at Γ, in fixed periodic cells with one added atom of the guest. Many starts were proposed by a learned potential, and r²SCAN found every structure here, with a cutoff of 330 eV, coarse grids and a held total spin. Energies are single points at those structures, with a free spin and the program's search for lower electronic states, in r²SCAN, r²SCAN+rVV10 and PBEsol at 570 eV, and in HSE06 and DD-PBE0 at 510 eV. (The cutoffs are smooth, and the program's warnings quote their upper ends, 10% higher.) Another method may prefer another site, spin or path than r²SCAN's. DD-PBE0 is PBE0 with 1/ε∞ of exact exchange, here 0.33. A full shell with a wide gap was tested for a magnetic state only in r²SCAN. There is no spin–orbit coupling, and no thermal or zero-point term. A cell's highest filled and lowest empty Kohn–Sham levels are given where they lie at the guest, shifted for its images, which can put them outside the gap.", "cells": "The film is modelled by 6 periodic cells, with no surface, which were chosen from 8 for a low energy, a wide gap and few dangling bonds. First the learned potential PET-MAD-S 1.6 quenched them from the melt at a median rate of about 70 K/ps, with springs to keep hot anions from pairing. r²SCAN, in an earlier build of our DFT code, then aged each by keeping whichever of over 100 local disturbances lowered it, and r²SCAN+rVV10 relaxed it to zero stress. This record uses 3 of them.", "check_against_measurements": "This film and charge haven't been checked. In the method's main check, which it missed, singly charged ions' barriers in SiO₂ and As₂Se₃ were about a quarter too low. Six looser comparisons were from 56% too low to 31% too high, and four disputed or doubtful measurements were missed by factors of 2 to 9.", "known_errors": "Cells' barriers scatter by a median 21% of their mean. A missed chain leaves a barrier too high, and a missed site too low. Searched twice as hard from another seed, 11 barriers under 2.8 eV moved by a mean of 7% (37% at worst). Higher ones are usually too high: 11 moved by a mean of 12% (39% at worst), mostly downwards. The RPA, at r²SCAN's structures, differed from 113 full shells' barriers by a mean of 4%, and VASP's r²SCAN from 14 barriers by 1%. In cells four times as large, 9 barriers at charge +1 moved by a mean of 1.4%, and 3 other saddles weren't found again. Real films have rarer and deeper traps, and other defects, than a few small cells do.", "film_alone": {"atoms_in_a_cell": {"Hf": 18, "O": 72, "Si": 18}, "density_g_per_cm3": 5.52, "r²SCAN_permittivity_at_Γ_as_a_median_of_three_cells": {"static": 8.7, "optical": 3.03}, "gap_at_Γ_eV": {"r²SCAN": 4.81, "r²SCAN+rVV10": 4.77, "PBEsol": 4.25, "HSE06": 5.96, "DD-PBE0": 7.52}}, "definitions": "A cell's barrier is the highest top on the lowest chain of hops found that takes the guest from its lowest site to a site at least 10 Å away, and counts from the lowest site. The search, in r²SCAN, pulled the guest from the low sites in many directions, ran elastic bands between some of them, converged the saddles that mattered, and relaxed to both sides of each. The other methods were run only at the first site and r²SCAN's one or two highest tops, so they can miss their own highest. It's that atom's own barrier, with no field and no other defect. The charge is the whole cell's, and the barrier has no correction for its images. The film's strain energy is that of its atoms as they stand, with the guest taken away, over the untouched film. Its lasting change compares the last site with the first, each emptied and relaxed. Two of the film's atoms count as bonded up to 0.33 Å over their covalent radii's sum, unless both are Si, Ge, B or P and they share two or more N, O or C neighbours. A bond is listed as broken or made only if their distance also changes by over 0.5 Å, and a metal's contacts with metals, Si or Ge aren't listed.", "this_charge's_mean_energy_over_the_stablest_at_mid-gap_eV": {"r²SCAN": 0.0, "HSE06": 0.0}, "mean_barrier_eV": {"r²SCAN": 2.74, "r²SCAN+rVV10": 2.74, "PBEsol": 2.62, "HSE06": 2.82, "DD-PBE0": 2.93}, "methods_spread_percent_of_r²SCAN's": 11, "methods_agree_on_the_cells'_order": false, "rates": {"about": "log₁₀ of the rate a second of such a move, from each method's mean barrier, with an assumed prefactor of 10¹³ a second, no field, and the film and the charge unchanged. An error of 0.2 eV is 1.5 powers of ten at 400 °C.", "100 °C": {"r²SCAN": -24.0, "r²SCAN+rVV10": -24.0, "PBEsol": -22.4, "HSE06": -25.1, "DD-PBE0": -26.6, "r²SCAN's_slowest_and_fastest_cells": [-25.6, -21.7]}, "400 °C": {"r²SCAN": -7.5, "r²SCAN+rVV10": -7.5, "PBEsol": -6.6, "HSE06": -8.1, "DD-PBE0": -8.9, "r²SCAN's_slowest_and_fastest_cells": [-8.4, -6.2]}}, "by_cell": {"cell 1": {"search": "5 paths that a learned potential proposed, 269 pulls (11 of them drawing together atoms of the film that had lost a bond) and 8 bands met 123 sites and 33 converged saddles, in 10,088 force calls, of which the last 3,946 gained little or nothing.", "barrier_eV": {"r²SCAN": 2.57, "r²SCAN+rVV10": 2.57, "PBEsol": 2.32, "HSE06": 2.6, "DD-PBE0": 2.68}, "r²SCAN": {"lowest_site": {"film's_bonds_changed": {"broken": {"Hf–O": 4, "Si–O": 1}, "made": {"Hf–O": 3}}, "neighbours_Å": "O 1.98, O 2.05, O 2.19, O 2.27, O 2.44, O 2.47", "guest's_Bader_charge_e": 2.14, "cell's_moment_μB": 0, "lowest_empty_level": {"over_the_film's_valence_edge_eV": 3.35, "share_on_the_guest": 0.65}, "film's_strain_energy_eV": 4.49, "atoms_within_3.6_Å_of_the_guest_xyz": "O 1.78 0.85 0.16; O 0.15 -1.53 1.36; O 1.07 -1.02 -1.61; O -1.86 -0.27 -1.26; O -2.04 0.84 1.03; O -1.09 2.01 -0.95; Si -2.42 1.12 -0.52; O -0.45 -2.94 -0.78; Si 0.21 -3.06 0.69; Si 0.23 -2.38 -2.14; O -0.25 1.38 2.91; Hf 2.94 -0.05 -1.38; Hf 0.54 -0.74 3.41; Si -2.03 -0.67 -2.88"}, "highest_top": {"distance_from_the_lowest_site_Å": 10.4, "film's_bonds_changed_since_then": {"broken": {"Hf–O": 1}, "made": {"Hf–O": 2}}, "neighbours_Å": "O 2.06, O 2.08, O 2.26, O 2.37, O 2.37, O 2.38, O 2.73", "guest's_Bader_charge_e": 2.16, "cell's_moment_μB": 0, "lowest_empty_level": {"over_the_film's_valence_edge_eV": 2.13, "share_on_the_guest": 0.74}, "film's_strain_energy_eV": 4.55, "atoms_within_3.6_Å_of_the_guest_xyz": "O 0.78 0.35 1.88; O -0.19 1.39 -1.55; O 1.95 -1.12 0.20; O -1.78 -0.77 1.36; O -2.21 0.67 -0.54; O 1.83 1.49 -0.28; O -0.30 -2.65 0.60; Si 1.35 2.00 -1.78; Si -1.75 2.01 -1.38; Hf 1.01 -1.88 2.13; Si -2.93 0.29 0.89; O -0.18 2.70 1.73; Si 0.14 1.61 2.91; Hf 2.96 0.83 1.41"}, "hops": [{"top_eV": 1.16, "neighbours_at_the_top_Å": "O 1.91, O 2.04, O 2.14, O 2.24, O 2.74", "next_site_eV": 0.1, "neighbours_there_Å": "O 2.02, O 2.05, O 2.07, O 2.19, O 2.40, O 2.72", "guest_moves_Å": 1.8, "film's_largest_move_Å": 0.9}, {"top_eV": 0.99, "neighbours_at_the_top_Å": "O 2.01, O 2.05, O 2.15, O 2.31, O 2.41, O 2.70, O 2.93", "next_site_eV": 0.62, "neighbours_there_Å": "O 1.97, O 2.00, O 2.09, O 2.21, O 2.23", "guest_moves_Å": 2.0, "film's_largest_move_Å": 0.9, "lesser_sites_passed": 1}, {"top_eV": 1.01, "neighbours_at_the_top_Å": "O 1.94, O 2.12, O 2.25, O 2.29, O 2.45, O 2.51, O 2.74, O 2.84", "next_site_eV": 0.19, "neighbours_there_Å": "O 1.94, O 2.05, O 2.05, O 2.12, O 2.37, O 2.45", "guest_moves_Å": 1.5, "film's_largest_move_Å": 1.2, "lesser_sites_passed": 1}, {"top_eV": 0.62, "neighbours_at_the_top_Å": "O 1.91, O 2.05, O 2.16, O 2.27, O 2.90", "next_site_eV": 0.06, "neighbours_there_Å": "O 1.96, O 2.02, O 2.18, O 2.19, O 2.36", "guest_moves_Å": 2.5, "film's_largest_move_Å": 0.8, "lesser_sites_passed": 3}, {"top_eV": 2.46, "neighbours_at_the_top_Å": "O 1.89, O 1.99, O 2.02, O 2.04, O 2.64", "next_site_eV": 2.24, "neighbours_there_Å": "O 2.07, O 2.08, O 2.08, O 2.26, O 2.27, O 2.28, O 2.92", "guest_moves_Å": 4.2, "film's_largest_move_Å": 0.7, "lesser_sites_passed": 3}, {"top_eV": 2.57, "neighbours_at_the_top_Å": "O 2.06, O 2.08, O 2.26, O 2.37, O 2.37, O 2.38, O 2.73", "next_site_eV": 1.75, "neighbours_there_Å": "O 1.86, O 2.17, O 2.19, O 2.29, O 2.40, O 2.51, O 2.62", "guest_moves_Å": 1.9, "film's_largest_move_Å": 1.5, "lesser_sites_passed": 1}], "film's_bonds_changed_at_the_end": {"broken": {"Hf–O": 4, "Si–O": 1}, "made": {"Hf–O": 5, "Si–O": 1}}, "lasting_change_in_the_film_eV": 0.0}}, "cell 2": {"search": "21 paths that a learned potential proposed, 629 pulls and 14 bands met 236 sites and 95 converged saddles, in 25,032 force calls, of which the last 5,111 gained little or nothing.", "barrier_eV": {"r²SCAN": 2.79, "r²SCAN+rVV10": 2.76, "PBEsol": 2.67, "HSE06": 2.95, "DD-PBE0": 3.08}, "r²SCAN": {"lowest_site": {"film's_bonds_changed": {"broken": {"Hf–O": 6}, "made": {"Hf–O": 3}}, "neighbours_Å": "O 1.96, O 2.10, O 2.16, O 2.23, O 2.49, O 2.71", "guest's_Bader_charge_e": 2.16, "cell's_moment_μB": 0, "lowest_empty_level": {"over_the_film's_valence_edge_eV": 3.24, "share_on_the_guest": 0.69}, "film's_strain_energy_eV": 4.9, "atoms_within_3.6_Å_of_the_guest_xyz": "O -1.33 -1.21 -0.77; O 0.03 -1.61 1.34; O 1.23 -1.47 -0.99; O -1.44 1.35 -1.05; O -1.23 1.26 1.76; O 2.27 1.34 0.64; Hf -0.21 -2.97 -0.15; O 1.27 2.57 -1.25; Hf -2.82 -0.20 -1.60; O 1.95 -0.16 2.71; Si 2.27 1.31 2.28; Si 1.27 -2.13 -2.48"}, "highest_top": {"distance_from_the_lowest_site_Å": 6.8, "film's_bonds_changed_since_then": {"broken": {"Hf–O": 3}, "made": {"Hf–O": 5}}, "neighbours_Å": "O 1.94, O 2.04, O 2.22, O 2.67, O 2.75, O 2.90", "guest's_Bader_charge_e": 2.18, "cell's_moment_μB": 0, "lowest_empty_level": {"over_the_film's_valence_edge_eV": 1.88, "share_on_the_guest": 0.82}, "film's_strain_energy_eV": 4.84, "atoms_within_3.6_Å_of_the_guest_xyz": "O -0.36 -0.70 -1.77; O 0.70 1.91 -0.15; O 0.17 0.10 2.21; O -0.52 -2.16 1.48; O -1.55 1.80 -1.40; O -2.65 -1.10 -0.42; O 2.67 -0.21 1.49; Si -0.56 -1.26 2.84; Si 1.78 0.58 2.55; Hf -2.67 0.13 -1.99; O 1.79 -2.60 -1.28; Si 1.61 2.94 0.83; Hf 0.16 2.85 -2.18"}, "hops": [{"top_eV": 0.96, "neighbours_at_the_top_Å": "O 1.95, O 2.06, O 2.17, O 2.29, O 2.51, O 2.84", "next_site_eV": 0.55, "neighbours_there_Å": "O 2.00, O 2.04, O 2.16, O 2.40, O 2.49, O 2.73, O 2.78", "guest_moves_Å": 0.4, "film's_largest_move_Å": 1.4, "lesser_sites_passed": 1}, {"top_eV": 1.44, "neighbours_at_the_top_Å": "O 1.94, O 1.96, O 2.11, O 2.16", "next_site_eV": 1.15, "neighbours_there_Å": "O 2.01, O 2.02, O 2.15, O 2.17, O 2.50", "guest_moves_Å": 2.4, "film's_largest_move_Å": 1.0}, {"top_eV": 2.11, "neighbours_at_the_top_Å": "O 1.96, O 1.96, O 2.20, O 2.85, O 2.87, O 2.93", "next_site_eV": 0.36, "neighbours_there_Å": "O 2.01, O 2.10, O 2.19, O 2.28, O 2.34, O 2.46", "guest_moves_Å": 3.5, "film's_largest_move_Å": 1.2, "lesser_sites_passed": 2}, {"top_eV": 2.79, "neighbours_at_the_top_Å": "O 1.94, O 2.04, O 2.22, O 2.67, O 2.75, O 2.90", "next_site_eV": 1.62, "neighbours_there_Å": "O 2.14, O 2.15, O 2.17, O 2.18, O 2.33, O 2.53, O 2.71, O 2.76", "guest_moves_Å": 4.6, "film's_largest_move_Å": 1.4, "lesser_sites_passed": 6}, {"top_eV": 1.89, "top_is": "the highest point of a pull or a band, as no saddle converged", "neighbours_at_the_top_Å": "O 2.12, O 2.15, O 2.16, O 2.18, O 2.21, O 2.55, O 2.96", "next_site_eV": 1.3, "neighbours_there_Å": "O 2.10, O 2.12, O 2.13, O 2.19, O 2.23, O 2.32", "guest_moves_Å": 0.2, "film's_largest_move_Å": 1.0}, {"top_eV": 2.63, "neighbours_at_the_top_Å": "O 1.95, O 1.97, O 2.28, O 2.33, O 2.41, O 2.46, O 2.82", "next_site_eV": 0.56, "neighbours_there_Å": "O 1.96, O 2.05, O 2.18, O 2.33, O 2.48, O 2.90", "guest_moves_Å": 5.7, "film's_largest_move_Å": 0.9, "lesser_sites_passed": 7}], "film's_bonds_changed_at_the_end": {"broken": {"Hf–O": 2}, "made": {"Hf–O": 4}}, "lasting_change_in_the_film_eV": -0.17}}, "cell 3": {"search": "11 paths that a learned potential proposed, 481 pulls and 18 bands met 146 sites and 46 converged saddles, in 16,447 force calls, of which the last 4,793 gained little or nothing. It had gone on from a lower site that was found after it first ended.", "barrier_eV": {"r²SCAN": 2.85, "r²SCAN+rVV10": 2.88, "PBEsol": 2.88, "HSE06": 2.9, "DD-PBE0": 3.02}, "r²SCAN": {"lowest_site": {"film's_bonds_changed": {"broken": {"Hf–O": 2}, "made": {"Hf–O": 2}}, "neighbours_Å": "O 1.97, O 2.11, O 2.14, O 2.17, O 2.19, O 2.71", "guest's_Bader_charge_e": 2.15, "cell's_moment_μB": 0, "lowest_empty_level": {"over_the_film's_valence_edge_eV": 3.5, "share_on_the_guest": 0.57}, "film's_strain_energy_eV": 4.94, "atoms_within_3.6_Å_of_the_guest_xyz": "O 0.63 -1.30 -1.34; O -1.81 -0.99 -0.44; O -0.44 1.32 -1.62; O 0.15 -1.47 1.58; O 0.76 1.96 0.62; O 2.51 0.16 1.00; Si 2.38 1.81 0.89; Hf -1.09 -2.37 -1.88; Hf 0.12 0.39 -3.31; Hf -0.18 3.24 -0.76; O 2.09 0.52 -2.58; Si -3.34 -0.47 -0.16; Si 1.18 -2.74 1.71; O -3.28 0.91 0.66"}, "highest_top": {"distance_from_the_lowest_site_Å": 7.2, "film's_bonds_changed_since_then": {"broken": {"Hf–O": 7}, "made": {"Hf–O": 4}}, "neighbours_Å": "O 1.89, O 1.93, O 2.04, O 2.78, O 2.80", "guest's_Bader_charge_e": 2.12, "cell's_moment_μB": 0, "lowest_empty_level": {"over_the_film's_valence_edge_eV": 2.75, "share_on_the_guest": 0.72}, "film's_strain_energy_eV": 5.08, "atoms_within_3.6_Å_of_the_guest_xyz": "O 0.71 -0.89 1.51; O 1.75 0.78 -0.19; O -1.64 0.50 -1.11; O -2.31 0.81 1.31; O 0.38 -1.80 -2.12; Hf 2.73 -0.40 1.26; Si -3.06 0.39 -0.08; Si -1.42 0.79 -2.72; O 0.12 0.48 -3.25; O -3.30 -1.16 0.01; O -1.52 3.09 0.75; Si 1.06 -0.92 -3.31"}, "hops": [{"top_eV": 1.77, "neighbours_at_the_top_Å": "O 1.94, O 1.96, O 2.08, O 2.08", "next_site_eV": 0.5, "neighbours_there_Å": "O 1.99, O 2.04, O 2.10, O 2.21, O 2.31", "guest_moves_Å": 3.8, "film's_largest_move_Å": 1.5, "lesser_sites_passed": 3}, {"top_eV": 1.8, "neighbours_at_the_top_Å": "O 2.13, O 2.15, O 2.19, O 2.25, O 2.49, O 2.67, O 2.75", "next_site_eV": 1.22, "neighbours_there_Å": "O 2.05, O 2.08, O 2.18, O 2.20, O 2.27, O 2.29", "guest_moves_Å": 3.9, "film's_largest_move_Å": 1.4, "lesser_sites_passed": 6}, {"top_eV": 2.33, "neighbours_at_the_top_Å": "O 1.93, O 2.10, O 2.12, O 2.30, O 2.43, O 2.60", "next_site_eV": 1.92, "neighbours_there_Å": "O 1.98, O 2.10, O 2.14, O 2.16, O 2.17, O 2.59", "guest_moves_Å": 4.1, "film's_largest_move_Å": 1.2, "lesser_sites_passed": 1}, {"top_eV": 2.85, "neighbours_at_the_top_Å": "O 1.89, O 1.93, O 2.04, O 2.78, O 2.80", "next_site_eV": 1.42, "neighbours_there_Å": "O 1.99, O 2.04, O 2.10, O 2.27, O 2.28, O 2.44", "guest_moves_Å": 2.9, "film's_largest_move_Å": 0.7, "lesser_sites_passed": 1}, {"top_eV": 2.7, "neighbours_at_the_top_Å": "O 1.91, O 2.14, O 2.24, O 2.25, O 2.36", "next_site_eV": 1.94, "neighbours_there_Å": "O 1.99, O 2.10, O 2.12, O 2.26, O 2.36, O 2.43", "guest_moves_Å": 1.8, "film's_largest_move_Å": 1.3, "lesser_sites_passed": 2}, {"top_eV": 2.5, "neighbours_at_the_top_Å": "O 1.95, O 1.96, O 2.07, O 2.31, O 2.75", "next_site_eV": 1.42, "neighbours_there_Å": "O 2.01, O 2.05, O 2.08, O 2.18, O 2.29, O 2.31", "guest_moves_Å": 2.0, "film's_largest_move_Å": 0.6}], "film's_bonds_changed_at_the_end": {"broken": {"Hf–O": 5}, "made": {"Hf–O": 3}}, "lasting_change_in_the_film_eV": -0.57}}}, "run_times": ["further relaxations at one charge, in r²SCAN at the searches' cutoff, in our DFT code, 3 runs (109 atoms): 77 to 94 s each on one H100.", "a stretch of the search for hops, in r²SCAN at the searches' cutoff, in our DFT code, 10 runs (109 atoms): 348 to 1,338 s each on one H100.", "searches for saddles and their ends with a learned potential, and not DFT, 8 runs (109 atoms): 148 to 477 s each on one shared H100.", "saddles from proposed paths, in r²SCAN at the searches' cutoff, in our DFT code, 4 runs (109 atoms): 71 to 338 s each on one H100.", "single points in r²SCAN, with the search for lower states, in our DFT code, 12 runs (108 to 109 atoms): 87 to 761 s each on 8 vCPUs (AMD EPYC 9755).", "single points in r²SCAN, then r²SCAN+rVV10, then PBEsol, with the search for lower states, in our DFT code, 9 runs (109 atoms): 142 to 252 s each on 8 vCPUs (AMD EPYC 9755).", "single points in HSE06, then DD-PBE0, with the search for lower states, in our DFT code, 9 runs (109 atoms): 17 to 20 s each on one H100.", "relaxations of the film with the guest taken out, in r²SCAN at the searches' cutoff, in our DFT code, 4 runs (108 atoms): 269 to 491 s each on 4 vCPUs (AMD EPYC 9755).", "bands that could complete a lower chain, in r²SCAN at the searches' cutoff, in our DFT code, 4 runs (109 atoms): 25 to 58 s each on one H100."]}